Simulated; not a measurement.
{"formula": "Na2Er2B2TeO10", "space_group": "P2_1/c", "property": "lattice thermal conductivity", "of": {"temperature_K": 300}, "method": {"name": "the phonons' Boltzmann equation with three-phonon, four-phonon and isotope scattering, and wave-like tunnelling between branches, on forces from r²SCAN", "program": "Our DFT code, phono3py 4.13 and FourPhonon 1.3, with our own scripts for the force constants", "known_error": "In our test of r²SCAN near 300 K on 44 crystals that are bonded in three dimensions, it lay typically 13% above single crystals' measured values and 50% above polycrystals', and one in ten was off by a factor of 2."}, "notes": ["The conductivity is a mean over directions, for the perfect lattice as it is at 0 K, whether or not that survives to this temperature.", "The force constants were fitted to the forces in 70 randomly displaced supercells, with Born charges found by perturbation theory in our DFT code with r²SCAN.", "The strongest bonds set the cubic forces' share, which says little of a loosely held atom.", "The carriers' medians are weighted by the heat that each mode carries, and that of the free path needn't be the product of the other two. These medians follow whichever modes still carry the heat, so more scattering can raise them.", "Branches are counted from the lowest at each wavevector.", "The phonons' mesh has 175 wavevectors, and a listed mode's share of the heat is that of all its equivalent wavevectors together. The modes nearest Γ also stand for the longer waves that the mesh misses, so their shares, and those of the lowest frequencies, depend on the mesh.", "Tunnelling between branches is in the conductivity, and is left out of the shares of the heat and of the medians.", "The 4f levels of Er, which scatter phonons and hold heat in a real crystal, are left out.", "Wavevectors q are in the reciprocal axes of the conventional cell.", "Our tests of these vibrations against measurement had no crystal with a partly filled 4f shell in the core.", "The values leave out spin–orbit coupling.", "The remaining notes are on the crystal's structure and ground state.", "Er is calculated as trivalent, with its 4f electrons held in the core, so their moment and levels are left out. Its PAW file is pslibrary's, regenerated with an added f projector that was set by agreement with VASP.", "The gap in r²SCAN is usually too narrow, but the 4f levels that are left out, above all Pr's and Tb's, can really lie inside a wide gap, and make the real one narrower still.", "The ground state's values with spin–orbit coupling are our DFT code's without it, plus the changes that VASP finds in r²SCAN, since our DFT code can't add it with our PAW files that hold 4f electrons in the core."], "structure": {"cell": {"a": 6.267, "b": 9.862, "c": 6.685, "beta": 103.7}, "sites": [["Na", "4e", 0.414, 0.1106, 0.8308], ["Er", "4e", 0.1263, 0.6667, 0.0225], ["B", "4e", 0.3372, 0.0998, 0.372], ["Te", "2a", 0, 0, 0], ["O", "4e", 0.006, 0.1508, 0.8219], ["O", "4e", 0.1609, 0.6167, 0.3628], ["O", "4e", 0.1975, 0.0609, 0.4905], ["O", "4e", 0.2915, 0.0615, 0.1622], ["O", "4e", 0.4794, 0.6726, 0.0542]], "relaxed_in": "r²SCAN", "starting_structure": "a measured one from the Crystallography Open Database"}, "values": {"conductivity_W_per_m_K": 3.5, "conductivity_by_axis_W_per_m_K": {"a": 2.8, "b": 3.6, "c": 4.3}, "principal_conductivities_W_per_m_K": [2.5, 3.6, 4.3], "isotopically_pure_conductivity_W_per_m_K": 3.5, "conductivity_in_100_nm_grains_W_per_m_K": 2.5, "conductivity_by_axis_within_one_100_nm_grain_W_per_m_K": {"a": 2.0, "b": 2.4, "c": 3.2}, "frequency_below_which_heat_is_carried_in_100_nm_grains_cm-1": {"50%": 65, "90%": 194}, "percent_of_heat_by_the_lowest_three_branches_in_100_nm_grains": 69, "lattice_thermal_diffusivity_mm2_per_s": 1.4, "isochoric_heat_capacity_MJ_per_m3_K": 2.46, "heat_carriers": {"median_free_path_nm": 33, "median_speed_km_per_s": 2.7, "median_lifetime_ps": 10.0, "percent_of_heat_capacity_that_carries_half_the_heat": 0.57}, "frequency_below_which_heat_is_carried_cm-1": {"50%": 57, "90%": 134}, "percent_of_heat_by_frequency_cm-1": {"0 to 50": 43, "50 to 100": 43, "100 to 150": 5, "150 to 200": 3, "200 to 250": 1, "250 to 300": 1, "300 to 350": 1, "over 350": 5}, "percent_of_heat_by_branch": {"1": 28, "2": 25, "3": 24, "4": 4, "5": 3, "6": 1, "7 to 102": 14}, "modes_that_carry_the_most_heat": [{"branch": 3, "at": "q = (0, 1/5, 0)", "equivalent_wavevectors": 2, "frequency_cm-1": 39, "speed_km_per_s": 5.5, "lifetime_ps": 28, "percent_of_heat": 4.6}, {"branch": 1, "at": "q = (0, 1/5, 0)", "equivalent_wavevectors": 2, "frequency_cm-1": 19, "speed_km_per_s": 2.8, "lifetime_ps": 97, "percent_of_heat": 4.0}, {"branch": 3, "at": "q = (0, 0, 1/5)", "equivalent_wavevectors": 2, "frequency_cm-1": 62, "speed_km_per_s": 5.8, "lifetime_ps": 13, "percent_of_heat": 3.7}, {"branch": 3, "at": "q = (1/7, 0, −1/5)", "equivalent_wavevectors": 2, "frequency_cm-1": 69, "speed_km_per_s": 5.9, "lifetime_ps": 11, "percent_of_heat": 2.9}, {"branch": 2, "at": "q = (0, 1/5, 1/5)", "equivalent_wavevectors": 4, "frequency_cm-1": 43, "speed_km_per_s": 3.3, "lifetime_ps": 17, "percent_of_heat": 2.5}, {"branch": 1, "at": "q = (1/7, 1/5, 0)", "equivalent_wavevectors": 4, "frequency_cm-1": 26, "speed_km_per_s": 2.5, "lifetime_ps": 35, "percent_of_heat": 2.5}, {"branch": 2, "at": "q = (1/7, 0, 0)", "equivalent_wavevectors": 2, "frequency_cm-1": 24, "speed_km_per_s": 2.8, "lifetime_ps": 48, "percent_of_heat": 2.4}, {"branch": 3, "at": "q = (1/7, 1/5, 0)", "equivalent_wavevectors": 4, "frequency_cm-1": 56, "speed_km_per_s": 4.3, "lifetime_ps": 11, "percent_of_heat": 2.3}], "heat_capacity_weighted_anharmonic_linewidth_percent_of_frequency": 2.4, "cubic_forces_at_classical_thermal_displacements_percent_of_harmonic": 14, "four_phonon_percent_of_heat_carrying_phonons_scattering": 9, "tunnelling_percent_of_conductivity": 10}, "ground_state": {"method": "r²SCAN", "program": "our DFT code", "energy_above_hull_meV_per_atom": 0, "magnetic_order_without_4f_moments": "none"}, "notes_on_the_results": {"notes": ["The direction of the lowest principal value lies 8° from the normal to b and c.", "The conductivity would be 10% higher without four-phonon scattering, and unchanged in the relaxation-time approximation.", "Our own correction for the longest sound waves, which phono3py's mesh samples poorly, gives 17% of the conductivity.", "The grains' walls are taken to scatter every phonon. The conductivity in grains includes 0.35 W/(m K) of tunnelling, which was calculated again with the walls' scattering added to the modes' widths. The values by axis within one grain include tunnelling.", "Tunnelling isn't calculated again for the mean values without four-phonon scattering and with one isotope of each element, but is held at 0.35 W/(m K).", "By the fitted force constants, the lowest optical mode at Γ is 71 cm⁻¹, with 39% of its kinetic energy on Er, 36% on Na and 14% on O; and the lowest mode of the waves that double the cell, at q = (1/2, 0, 0), is 44 cm⁻¹, moving the atoms mostly along c, with 54% of its kinetic energy on Er, 20% on O and 19% on Te. A mode can be low because its atoms are heavy, so these shares needn't show which atom is held most loosely.", "A separate calculation of its harmonic spectrum, by frozen waves, found no imaginary mode at its own wavevectors."]}, "run_times": {"this_property": ["Drawing of randomly displaced supercells: 5 s on 4 vCPUs (AMD EPYC).", "Our DFT code, r²SCAN single point, 74 runs: from 5 s (102 atoms, 2 k-points) to 91 s (170 atoms, 6 k-points) on 16 vCPUs, summing to 30 min.", "Our DFT code, r²SCAN DFPT permittivity and Born charges with their ground state (34 atoms, 24 k-points, 32-point k-mesh for the field's response in a reduced basis): 6.9 min on 16 vCPUs (Intel Xeon).", "phono3py and FourPhonon, phonon Boltzmann transport with three-phonon scattering and randomly sampled four-phonon processes, after a fit of force constants to given forces (34 atoms, 175 three-phonon q-points): 9.3 min on 16 vCPUs (Intel Xeon).", "Together these used 12 vCPU-hours."]}}